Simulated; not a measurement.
{"defect": "a vacancy of O", "passivant": "2 F", "place": "0.0 Å into the amorphous SiO₂ from interface 1, relaxed Si₀.₅Ge₀.₅(001) under SiO₂", "stack": "SiO₂ on relaxed Si₀.₅Ge₀.₅(001)", "series": ["the passivants of one O vacancy (at O143, a vacancy of O) in a stack of SiO₂ on relaxed Si₀.₅Ge₀.₅(001), by the passivant", "2 F, at the vacancy that O143 leaves in a stack of SiO₂ on relaxed Si₀.₇₅Ge₀.₂₅(001), and in stacks of the same bonding, by the channel's share of Ge"], "model": "The clean cell has 212 atoms and is 11.1 × 11.1 Å in the plane. It repeats 18 Å of Si₀.₅Ge₀.₅ and 12 Å of amorphous SiO₂, with no vacuum. In the plane the Si₀.₅Ge₀.₅ has r²SCAN's lattice constant (a = 5.550 Å). The alloy is ordered, but its atoms that bond to the film's anions are all Si, and those that bear H are Ge. Its band edges are those of a 16-atom cell, which in r²SCAN lay within 0.06 eV (about 10% of the gap) of the mean of six random 64-atom ones. The film is one small, fully bonded network of about 2.2 g/cm³, which stands in for the glass. The channel's atoms with one, two and three bonds to O number 5, 2 and 1 at interface 1, and 4, 3 and 2 at interface 2. The cell is one of 48 networks that were annealed by switching bonds under a model of springs, with four H atoms on chosen sorts of site. The learned potential PET-MAD relaxed the lowest, and r²SCAN chose among eight for a low energy, a clean gap, a small field in the channel and a usual density. The cell was aged until 47 anneals and pushes with PET-MAD proposed nothing that r²SCAN put 0.01 eV lower. r²SCAN then relaxed its atoms and its period. A real interface has many local structures, and this is only one.", "method": "Plane-wave PAW DFT in our DFT code, with waves that fade out about a cutoff of 510 eV and end at 561, the one k-point (¼, ¼, ¼) and 0.01 eV of Gaussian smearing. The meta-GGA r²SCAN and the screened hybrid HSE06 each relaxed all the atoms, at a fixed lattice. The learned potential PET-MAD, which knows no charge, relaxed 48 starts of the bare defect and 54 with the passivant, and proposed their forms. Rough neutral single points, and then the relaxed states' orbitals, suggested which charges could be stable with the Fermi level between about -1.6 and 2.5 eV on HSE06's scale below. No charge past ±4 was tried, nor past ±2 in a cell that differs from the clean one only by an O atom or an added H. r²SCAN relaxed the likeliest forms, and any that were built by rule, with the charge +2, +1, 0, −1 or −2 when bare and 0 with the passivant. In each charge that the bare defect or the passivated one held, it also relaxed any new form among the lowest two that another learned potential found from those forms and 32 or more distortions. For the bare and the passivated defect that search had two rounds, whose starts and forms are counted together, repeats included. The second had more and other distortions, and handed up to twice as many forms to r²SCAN. HSE06 relaxed the lowest of them, and further starts. Each charge's lowest state was then solved again with a free spin and a search for lower electronic states. A charge counts only if it stays at the defect, and its periodic images are removed by this study's own solution of Komsa and Pasquarello's model for layered dielectrics. The single points are only of the charges that HSE06 holds. So small a cell can't show a shallow level. A layer's band edges are calculated apart, in the same functional on a k-mesh, and lined up by the potential at its inner atoms. They are the bulk material's, and lack a thin layer's confinement, though a monolayer's are those of the lone sheet. A crystal's have r²SCAN's shift from spin–orbit coupling, which nothing else has, and a glass's lie in the tails of its bands. No energy has vibrations or temperature.", "known_errors": "Against 10 measured activation energies of H₂'s reaction with dangling bonds and of the H's loss, with zero-point terms, HSE06 was 0.35 eV off on average (16% of their size). That missed our marks, but beat predicting no change between like cases. The others' mean misses were: HISS 0.36 eV (17%), r²SCAN 0.39 eV (18%). At the Si and Ge of a channel, its barriers counted from H₂ in the gas were on average 0.33 eV too low (21%), and its energies to free an H atom 0.48 eV too high (18%). Some of the measured barriers count from H₂ dissolved in the oxide, which could move that first error by 0.1 eV (6%) either way. Those are all in Si, SiGe, SiC or SiO₂, and no other material's, passivant's or step's energy was checked. r²SCAN's anharmonic X–H stretches were on average 2.6% from 12 measured ones, some of them on free surfaces. That failed our check, as it did no better between like cases than predicting no change. Against 10 measured levels of dangling bonds at Si and SiC under SiO₂, HSE06 was 0.58 eV off on average (28% of the gap). That failed our check, as it did no better between like cases than predicting no change. On Si its +1/0 levels were on average 0.31 eV too low (28%), and its 0/−1 levels 0.13 eV too high (12%). On SiC those of a C adatom over a second-layer C, which may not be the measured centre, were 2.01 eV too high (62%). Against 46 measured levels of main-group defects in bulk crystals, placed in the middle of such stacks' channels, HSE06 gave a value for 43, and was 0.13 eV off on average (7% of the gap). That missed our marks, but beat predicting no change between like cases. Against 24 measured levels of transition metals placed likewise, HSE06 was 0.18 eV off on average (13% of the gap). That passed our check. Against 9 measured levels in insulators, which are less surely assigned, HSE06 gave a value for 7, and was 0.54 eV off on average (8% of the insulator's calculated gap), mostly too low. That missed our marks, but beat predicting no change between like cases. Against 36 measured valence offsets at insulators, HSE06 was 0.73 eV off on average (36% of their size), mostly too low. That missed our marks, but beat predicting no change between like cases. HSE06's isotropic hyperfine couplings were a median of 22% from 9 measured ones. That missed our marks, but beat predicting no change between like cases. This stack's HSE06 barrier for electrons from Si₀.₅Ge₀.₅ into amorphous SiO₂, as a mean over its interfaces, is 0.82 eV (27%) under one laboratory's measurement. A 4×4 k-mesh moved r²SCAN's formation energies of seven defects by up to 0.03 eV (about 1%) in a stack on Si that is 12 Å wide, and a Si vacancy's by 0.18 eV (about 5%) in one of 11 Å. The search for forms had one round unless the method says two, and it can miss a lower one, above all in a glass. After one round, a harder search put some charge over 0.1 eV lower in r²SCAN in 18 of 70 random defects, by 0.55 eV on average (19% of those formation energies) and up to 1.3. After two, a third round did so in 8 of 50 others, by 0.47 eV on average (23% of those formation energies) and up to 1.0. A state with fewer than two unpaired electrons had our DFT code's light search for lower electronic states, and its standard one lowered none of 180 such states. In 139 defects, VASP's r²SCAN levels on the same structures differed by 0.02 eV on average (0.8% of the first layer's HSE06 gap). In 73 cases drawn at random, a wider search from another seed found a passivated form over 0.1 eV lower in r²SCAN for 21, by up to 3.44 eV (74% of its binding energy). In 69 cases, VASP's r²SCAN binding energy on the same structures differed by 0.03 eV on average (0.5%).", "notes": ["The lone interstitial: In HSE06's charge +1 it brings the new bonds Si53–F213 and Si62–F213. In HSE06's charge −1 it brings the new bond Si53–F213.", "Bare: The defect may have further levels in its own layer's wider gap, since a charge whose orbital lies in the bands of Si₀.₅Ge₀.₅ can't be kept on it here.", "Bare: At a level outside the gap of Si₀.₅Ge₀.₅, one of the two charges would in time give its carrier to those bands. It stays at the defect here, since this thin cell's gap is wider or its own atoms hold it.", "With the passivant: No other charge was run, as no form had an orbital at the defect that could take one in that range. This cell can't show a shallow level.", "With the passivant: The defect may have further levels in its own layer's wider gap, since a charge whose orbital lies in the bands of Si₀.₅Ge₀.₅ can't be kept on it here."], "conventions": "Edges, levels and orbitals count from each functional's own valence edge of Si₀.₅Ge₀.₅, where that layer comes nearest to the bare defect, though a lone interstitial inside that layer counts from the edge at its own place. A built-in field makes that edge vary with depth, which moves any energy that changes the charge. A binding energy is what it takes to remove the passivant, and a reaction energy is negative where passivation gives energy off. An energy at an edge or at mid-gap has the Fermi level there in Si₀.₅Ge₀.₅, and each defect in its lowest held charge. Atoms keep their numbers in the clean stack, added ones follow those, and z runs across the layers. Each near atom is at its periodic image nearest the defect, so a bond may cross the cell's edge. An IAO charge is an atom's charge in our DFT code's intrinsic atomic orbitals.", "band_edges_eV": {"HSE06": {"Si₀.₅Ge₀.₅": {"valence": 0.0, "conduction": 0.93}, "amorphous SiO₂": {"valence": -4.28, "conduction": 3.2}}, "HISS": {"Si₀.₅Ge₀.₅": {"valence": 0.0, "conduction": 1.18}, "amorphous SiO₂": {"valence": -4.83, "conduction": 3.71}}, "TASK": {"Si₀.₅Ge₀.₅": {"valence": 0.0, "conduction": 0.9}, "amorphous SiO₂": {"valence": -4.03, "conduction": 4.47}}, "r²SCAN": {"Si₀.₅Ge₀.₅": {"valence": 0.0, "conduction": 0.6}, "amorphous SiO₂": {"valence": -3.65, "conduction": 2.71}}, "G₀W₀ from HSE06, in the bulk crystal, on HSE06's scale, with no like correction to the defect's levels": {"known_error": "G₀W₀'s edges aren't shown to be better than the hybrids'. It has no vertex terms or vibrations, its gap of Si is 1.41 eV, or 26% over the 1.12 measured at room temperature, and a start from r²SCAN made seven crystals' gaps 6 to 15% narrower.", "Si₀.₅Ge₀.₅": {"valence": -0.55, "conduction": 0.62}}}, "binding_energy_eV": {"against 2 free F atoms": {"with both in charge 0": {"HSE06": 9.6, "HISS": 9.85, "r²SCAN": 10.03}, "at the valence edge": {"HSE06": 9.6, "HISS": 9.85, "r²SCAN": 10.03}, "at mid-gap": {"HSE06": 9.6, "HISS": 9.85, "r²SCAN": 10.03}, "at the conduction edge": {"HSE06": 9.6, "HISS": 9.85, "r²SCAN": 10.03}}, "against 2 separate atoms of interstitial F, as found at one place 8.8 Å into the Si₀.₅Ge₀.₅": {"at the valence edge, where HSE06 gives that the charge +1": {"HSE06": 3.39, "r²SCAN": 3.78}, "at mid-gap, where HSE06 gives that the charge +1": {"HSE06": 4.31, "r²SCAN": 4.21}, "at the conduction edge, where HSE06 gives that the charge −1": {"HSE06": 3.47, "r²SCAN": 3.62}}}, "reaction_energy_at_mid-gap_eV": {"exchanging atoms with F₂ molecules": {"HSE06": -8.04, "HISS": -8.55, "r²SCAN": -8.32}, "from 2 HF, giving off H₂": {"HSE06": -2.23, "HISS": -2.47, "r²SCAN": -2.69}}, "effect on the gap of Si₀.₅Ge₀.₅": {"bare, it is neutral across the gap; with the passivant, it is neutral across the gap": ["HSE06", "HISS", "r²SCAN"]}, "lowest_held_charges_as_the_Fermi_level_rises_through_that_gap": {"bare": {"HSE06": ["0"], "HISS": ["0"], "TASK": ["0"], "r²SCAN": ["0"]}, "passivated": {"HSE06": ["0"], "HISS": ["0"], "r²SCAN": ["0"]}}, "charge_transition_levels_eV": {"bare": {"0/−1, which are never the lowest together in HSE06": {"HSE06": 3.38, "HISS": 3.79, "TASK": 3.55, "r²SCAN": 3.1}, "0/−2": {"HSE06": 2.28, "HISS": 2.68, "TASK": 2.4, "r²SCAN": 2.01}, "−1/−2, which are never the lowest together in HSE06": {"HSE06": 1.18, "HISS": 1.56, "TASK": 1.25, "r²SCAN": 0.92}}, "passivated": "No deep level was found."}, "agreement_of_the_functionals": {"spread_of_the_binding_energy_at_mid-gap": "0.43 eV, or 4% of HSE06's binding energy", "all_give_the_reaction_with_the_elements_one_sign": true, "all_give_one_effect_on_the_gap": true}, "bare_at_mid-gap_in_HSE06": [{"charge": "0", "net_spin_moment_mu_B": 0, "atoms": [{"atom": "Si105", "bonds_angstrom": {"O150": 1.642, "O209": 1.643, "Ge102": 2.418, "Si103": 2.429}, "bond_angles_degrees": [104.7, 105.6, 106.4, 107.1, 114.8, 117.4], "iao_charge": 1.05, "iao_charge_in_the_clean_stack": 1.49}, {"atom": "Si103", "bonds_angstrom": {"O201": 1.666, "Si96": 2.388, "Si105": 2.429, "Ge95": 2.483}, "bond_angles_degrees": [103.3, 104.2, 109.4, 110.6, 113.0, 116.1], "iao_charge": 0.53, "iao_charge_in_the_clean_stack": 1.09}], "distances_across_the_defect_angstrom": {"Si105–Si103": 2.43}, "new_bonds_angstrom": {"Si103–Si105": 2.43}, "largest_move_of_a_host_atom_angstrom": {"within 5 Å": 0.45, "beyond": 0.17}, "included_correction_for_periodic_images_eV": 0.0}], "passivated_in_HSE06": [{"charge": "0", "net_spin_moment_mu_B": 0, "atoms": [{"atom": "F213", "bonds_angstrom": {"Si103": 1.606}, "iao_charge": -0.54}, {"atom": "F214", "bonds_angstrom": {"Si105": 1.592}, "iao_charge": -0.54}, {"atom": "Si105", "bonds_angstrom": {"F214": 1.592, "O150": 1.605, "O209": 1.636, "Ge102": 2.415}, "bond_angles_degrees": [103.8, 105.8, 106.7, 109.2, 109.4, 121.4], "iao_charge": 1.56, "iao_charge_in_the_clean_stack": 1.49}, {"atom": "Si103", "bonds_angstrom": {"F213": 1.606, "O201": 1.636, "Si96": 2.339, "Ge95": 2.436}, "bond_angles_degrees": [100.4, 105.2, 105.8, 111.0, 111.0, 121.5], "iao_charge": 1.13, "iao_charge_in_the_clean_stack": 1.09}], "distances_across_the_defect_angstrom": {"Si105–Si103": 4.25}, "new_bonds_angstrom": {"Si103–F213": 1.61, "Si105–F214": 1.59}, "largest_move_of_a_host_atom_angstrom": {"within 5 Å": 1.03, "beyond": 0.14}, "included_correction_for_periodic_images_eV": 0.0, "near_atoms_angstrom": {"Si105": [0.77, -0.66, 0.69], "F213": [-0.61, 0.87, -1.0], "O150": [-0.73, -0.72, 1.26], "O209": [1.31, 0.86, 0.93], "Ge102": [1.28, -1.34, -1.57], "F214": [1.57, -1.66, 1.64], "Si103": [-1.58, 1.92, -1.73], "Si119": [-2.06, -1.25, 1.98], "Si113": [2.88, 1.24, 0.97], "O186": [-1.51, 2.54, 2.02], "O158": [3.56, -0.14, 0.48], "O201": [-2.15, 2.89, -0.54], "H106": [2.35, -2.45, -1.41], "O193": [-3.08, -0.02, 2.11], "Si123": [-2.02, 3.6, 0.91], "Ge95": [-3.04, 0.39, -2.94], "Si96": [-0.22, 3.13, -3.2], "O174": [2.43, -0.01, 4.42], "O178": [1.22, -4.79, 1.42], "O155": [4.81, -2.39, 0.64], "O205": [1.13, -4.17, 4.0]}}], "higher_forms_with_the_passivant": {"charge 0": {"r²SCAN": [{"eV_higher": 0.77, "net_spin_moment_mu_B": 0, "new_bonds_angstrom": {"Si103–F214": 1.64, "Si105–F213": 1.63}}]}}, "run_times": ["r²SCAN relaxation in our DFT code, 36 runs (212 to 213 atoms): 49 to 928 s each on 16 vCPUs (AMD EPYC, AMD EPYC 9755, AMD EPYC 9R45, Intel Xeon, Intel Xeon 6975P-C).", "search of the defect's forms with the learned potential PET-MAD, 6 runs (211 to 213 atoms): 197 to 301 s each on 16 vCPUs (AMD EPYC, Intel Xeon).", "r²SCAN single point with a search for lower states in our DFT code, 5 runs (212 to 213 atoms): 142 to 383 s each on 16 vCPUs (AMD EPYC, Intel Xeon).", "r²SCAN rough single points on the proposed forms in our DFT code, 13 runs (211 to 213 atoms): 83 to 260 s each on 16 vCPUs (AMD EPYC, AMD EPYC 9755, Intel Xeon, Intel Xeon 6975P-C, Intel Xeon Platinum 8259CL).", "r²SCAN relaxation in our DFT code, 18 runs (211 to 212 atoms): 10 to 25 s each on one H100.", "relaxations with a learned potential, and not DFT, 14 runs (211 to 213 atoms): 2 to 14 s each on one shared H100.", "r²SCAN single point with a search for lower states in our DFT code, 4 runs (211 to 213 atoms): 11 to 13 s each on one H100.", "HSE06 relaxation in our DFT code, 6 runs (212 to 213 atoms): 252 to 2,204 s each on 16 vCPUs (AMD EPYC, Intel Xeon).", "HSE06 single point with a search for lower states in our DFT code, 6 runs (211 to 213 atoms): 33 to 37 s each on one H100.", "HSE06 relaxation in our DFT code, 4 runs (211 to 213 atoms): 14 to 28 s each on one H100.", "HISS single point with a search for lower states in our DFT code, 4 runs (211 to 213 atoms): 48 to 49 s each on one H100.", "HISS single point with a search for lower states in our DFT code (212 atoms): 56 s on one H200.", "TASK single point with a search for lower states in our DFT code, 3 runs (211 atoms): 11 to 14 s each on one H100.", "TASK single point with a search for lower states in our DFT code (212 atoms): 108 s on 16 vCPUs (AMD EPYC).", "HSE06 single point with a search for lower states in our DFT code, 2 runs (213 atoms): 940 to 1,132 s each on 32 vCPUs (AMD EPYC 9755)."]}